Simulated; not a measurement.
{"formula": "Sr2Zn2Sb3", "space_group": "C2/m", "property": "electric field gradients and quadrupole couplings", "method": {"name": "r²SCAN+rVV10", "program": "dft", "known_error": "In our tests on 74 crystals, 83 quadrupole couplings of various elements lay typically 10% from the measured ones, and within 25% four times in five, though small ones can be far off."}, "notes": ["The gradients are for atoms at rest. Vzz is the tensor's principal value of largest size. A coupling is the size of eQVzz/h, for the isotope's tabulated quadrupole moment Q (Stone, IAEA, INDC(NDS)-0833, 2021). A site's number counts its element's sites in the structure's order.", "Spin–orbit coupling is left out, which can move the gradients at and beside Sb. In our tests it moved some heavy elements' by next to nothing, and Bi's in Bi₂Se₃ by over half.", "The remaining notes are on the crystal's structure and ground state.", "The ground state's two gaps alone don't show whether spin–orbit coupling has inverted the bands."], "caution": "Some of these results are doubtful; see the notes after them.", "structure": {"cell": {"a": 17.222, "b": 4.567, "c": 12.651, "beta": 126.65}, "sites": [["Sr", "4i", 0.1003, 0, 0.4426], ["Sr", "4i", 0.2384, 0, 0.8426], ["Zn", "4i", 0.0924, 0, 0.154], ["Zn", "4i", 0.4611, 0, 0.1914], ["Sb", "4i", 0.1068, 0, 0.9535], ["Sb", "4i", 0.3453, 0, 0.6989], ["Sb", "4i", 0.4162, 0, 0.3673]], "relaxed_in": "r²SCAN+rVV10", "starting_structure": "a calculated one, made by putting other elements into a structure from the Materials Project or the Crystallography Open Database and relaxing it with the learned potential PET-OMat"}, "values": {"sites": {"Sr1": {"Vzz_1e21_V_per_m2": 1.45, "asymmetry": 0.41, "isotope": "87Sr", "quadrupole_coupling_size_MHz": 10.7, "highest_NQR_line_MHz": 1.76}, "Sr2": {"Vzz_1e21_V_per_m2": 0.99, "asymmetry": 0.48, "isotope": "87Sr", "quadrupole_coupling_size_MHz": 7.29, "highest_NQR_line_MHz": 1.19}, "Zn1": {"Vzz_1e21_V_per_m2": 2.95, "asymmetry": 0.34, "isotope": "67Zn", "quadrupole_coupling_size_MHz": 8.7, "highest_NQR_line_MHz": 2.55}, "Zn2": {"Vzz_1e21_V_per_m2": 1.0, "asymmetry": 0.84, "isotope": "67Zn", "quadrupole_coupling_size_MHz": 2.94, "highest_NQR_line_MHz": 0.797}, "Sb1": {"Vzz_1e21_V_per_m2": -7.51, "asymmetry": 0.51, "Vzz_axis": "towards a neighbouring Zn", "isotope": "121Sb", "quadrupole_coupling_size_MHz": 98.6, "highest_NQR_line_MHz": 28.3}, "Sb2": {"Vzz_1e21_V_per_m2": -9.23, "asymmetry": 0.78, "Vzz_axis": "along c", "isotope": "121Sb", "quadrupole_coupling_size_MHz": 121, "highest_NQR_line_MHz": 33.2}, "Sb3": {"Vzz_1e21_V_per_m2": 39.4, "asymmetry": 0.65, "Vzz_axis": "towards a neighbouring Sb", "isotope": "121Sb", "quadrupole_coupling_size_MHz": 518, "highest_NQR_line_MHz": 145}}}, "ground_state": {"method": "r²SCAN+rVV10", "program": "dft", "energy_above_hull_meV_per_atom": 0, "magnetic_order": "none"}, "notes_on_the_results": {"notes": ["By Löwdin's projections, Sb1's p orbital along the axis of Vzz holds 1.50 electrons, and the two across it 1.42 each on average; Sb2's p orbital along the axis of Vzz holds 1.45 electrons, and the two across it 1.40 each on average; Sb3's p orbital along the axis of Vzz holds 0.98 electrons, and the two across it 1.43 each on average. These counts move charge from anions to cations, so they compare only between sites with like neighbours, and to about 0.03 electron. In our tests such counts followed large changes of a gradient, but not always those of about 10%.", "Where the asymmetry is near 1, Vzz's sign and axis say little.", "The remaining notes are on the crystal's structure and ground state.", "In r²SCAN+rVV10, a gap as narrow as this crystal's is often half the real one, or less."]}, "run_times": {"this_property": ["r²SCAN+rVV10 single point with electric field gradients (14 atoms, 108 k-points): 16 s on 16 vCPUs (AMD EPYC).", "r²SCAN+rVV10 single point (14 atoms, 108 k-points): 19 s on 16 vCPUs (AMD EPYC).", "Together these used 9.3 vCPU-minutes."]}}